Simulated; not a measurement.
{"formula": "FeCo4Pt3", "space_group": "Immm", "property": "electric field gradients and quadrupole couplings", "method": {"name": "r²SCAN", "program": "dft", "known_error": "These runs use the DFT code's usual PAW data, as the ground state did."}, "notes": ["The gradients are for atoms at rest. Vzz is the tensor's principal value of largest size. A coupling is the size of eQVzz/h, for the isotope's tabulated quadrupole moment Q (Stone, IAEA, INDC(NDS)-0833, 2021). A site's number counts its element's sites in the structure's order.", "Spin–orbit coupling is left out, which can move the gradients at and beside Pt. In our tests it moved some heavy elements' by next to nothing, and Bi's in Bi₂Se₃ by over half.", "The gradients are those of the magnetic state, whose order, uneven filling of the orbitals or slight distortion can give a site a gradient or an asymmetry that the structure's symmetry forbids. Where it makes a site's atoms differ, the largest is given. An NQR line leaves out the hyperfine field of that order, which would split it.", "The remaining notes are on the crystal's structure and ground state.", "r²SCAN puts the magnetic metals Cr, Fe and Co too low in energy beside many of their compounds, so one that has been made can seem unstable, most of all where that element is among its competing phases.", "r²SCAN can give a metal moments that are too large, or that the real one lacks, and can choose the wrong order."], "caution": "Some of these results are doubtful; see the notes after them.", "values": {"sites": {"Fe": {"Vzz_1e21_V_per_m2": -1.57, "asymmetry": 0.12}, "Co1": {"Vzz_1e21_V_per_m2": -1.16, "asymmetry": 0.73, "isotope": "59Co", "quadrupole_coupling_size_MHz": 11.8, "highest_NQR_line_MHz": 2.39}, "Co2": {"Vzz_1e21_V_per_m2": 3.53, "asymmetry": 0.24, "isotope": "59Co", "quadrupole_coupling_size_MHz": 35.8, "highest_NQR_line_MHz": 7.63}, "Pt1": {"Vzz_1e21_V_per_m2": 8.49, "asymmetry": 0.26, "Vzz_axis": "along a"}, "Pt2": {"Vzz_1e21_V_per_m2": -4.41, "asymmetry": 0.92, "Vzz_axis": "along b"}}}, "structure": {"cell": {"a": 3.683, "b": 3.802, "c": 14.714}, "sites": [["Fe", "2a", 0, 0, 0], ["Co", "4i", 0, 0, 0.2513], ["Co", "4j", 0.5, 0, 0.3651], ["Pt", "2c", 0.5, 0.5, 0], ["Pt", "4j", 0.5, 0, 0.1301]], "relaxed_in": "r²SCAN", "starting_structure": "a calculated one from the Alexandria database"}, "ground_state": {"method": "r²SCAN", "program": "dft", "energy_above_hull_meV_per_atom": 42, "magnetic_order": "ferromagnetic"}, "notes_on_the_results": {"notes": ["At Pt2, a coarser mesh of k-points changes the gradient by 5%.", "By Löwdin's projections in the DFT code, Pt1's d orbitals hold 9.05 electrons, and dxy + dx²−y² − (dxz + dyz)/2 − dz² is −0.05, with z along the axis of Vzz; Pt2's d orbitals hold 9.08 electrons, and dxy + dx²−y² − (dxz + dyz)/2 − dz² is +0.01, with z along the axis of Vzz. These counts move charge from anions to cations, so they compare only between sites with like neighbours, and to about 0.03 electron. A positive imbalance makes Vzz more positive, but uneven p orbitals, which aren't counted, often outweigh it.", "The gradient at Pt1 and Pt2 is what is left of large parts that cancel.", "At Fe, Co1 and Co2, a coarser mesh of k-points may change the gradient by up to a quarter, or by 0.04 × 10²¹ V/m² where it is small.", "We haven't compared a gradient at Pt1 and Pt2 with measurement, so the known error doesn't cover it.", "Where the asymmetry is near 1, Vzz's sign and axis say little."]}, "run_times": {"this_property": ["r²SCAN single point with electric field gradients (8 atoms, 4,096 k-points, spin-polarised): 4.1 min on 16 vCPUs (Intel Xeon).", "r²SCAN single point with electric field gradients on a coarser k-mesh as a check (8 atoms, 1,728 k-points, spin-polarised): 50 s on 16 vCPUs (Intel Xeon).", "r²SCAN single point (8 atoms, 1,125 k-points, spin-polarised): 51 s on 16 vCPUs (AMD EPYC).", "Together these used 92 vCPU-minutes."]}}